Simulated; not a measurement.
{"formula": "Y3Cu2", "space_group": "Cmmm", "property": "surface energy and work function", "of": {"face": "(0 1 0)", "terminations": ["Y, with Y at 2.09 Å and Cu at 2.87 Å beneath it as cut", "Y, with Cu at 0.79 Å beneath it as cut"]}, "method": {"name": "r²SCAN on a slab", "program": "dft", "known_error": "In our r²SCAN tests, work functions were 0.2 eV too low on average and up to 0.7 (37 faces of 16 crystals), and five elements' mean surface energies within 21% of measurement; compounds' are untested."}, "notes": ["The surface stress is rough: in our test on one face of a metal, it went from 0.8 to 1.9 N/m with the mesh and the thickness.", "The cut breaks 23.4 Y–Y (3.61 Å) and 5.8 Y–Cu (2.87 Å) bonds per nm², for the two new faces together.", "The slab's two sides differ, so its energy and stress are their means, and any pair of numbers is in the order of the terminations.", "The slab is bare and stoichiometric. A learned potential (PET-OMat) chose its cut and starting positions, from which r²SCAN relaxed it, with its middle held. A reconstruction may have been missed, and no other thickness was tried."], "caution": "The crystal's structure or ground state is in some doubt; see the notes after the results.", "values": {"mean_surface_energy_J_per_m2": 0.98, "work_function_eV": [2.74, 2.9], "mean_tensile_surface_stress_averaged_over_directions_N_per_m": 1.4, "outer_atoms_move_out_from_slab_middle_A": [{"Y": -0.06}, {"Y": -0.09}]}, "structure": {"cell": {"a": 4.478, "b": 14.12, "c": 3.825}, "sites": [["Y", "2a", 0, 0, 0], ["Y", "4j", 0, 0.3521, 0.5], ["Cu", "4i", 0, 0.2036, 0]], "relaxed_in": "r²SCAN", "starting_structure": "a calculated one from the Alexandria database", "slab": {"atoms": 10, "thickness_A": 14.1, "surface_cell": {"a": 3.82, "b": 4.48, "gamma": 90.0}}}, "ground_state": {"method": "r²SCAN", "program": "dft", "energy_above_hull_meV_per_atom": 36, "magnetic_order": "none"}, "notes_on_the_results": {"notes": ["Another cut of this face gives 1.18 J/m².", "The remaining notes are on the crystal's structure and ground state.", "Learned potentials relaxed some other structures of this formula and put them higher, and DFT didn't calculate them, so one may still be lower."]}, "run_times": {"this_property": ["The learned potential PET-OMat, first guess at the structure, which DFT may not use (5 atoms): 12 s on 4 vCPUs (Intel Xeon).", "The learned potential PET-OMat, screening and relaxations of candidate slabs, 3 runs (at most 112 atoms): from 36 s (1 face) to 2.5 min (13 faces) on 16 vCPUs (AMD EPYC), summing to 3.7 min.", "r²SCAN relaxation in a fixed cell, 5 runs (cell with vacuum): from 12 s (10 atoms, 90 k-points, 4 steps) to 76 s (20 atoms, 50 k-points, 4 steps) on 16 vCPUs, summing to 3.4 min.", "r²SCAN single point, 4 runs: from 60 s (5 atoms, 1,768 k-points) to 77 s (10 atoms, 195 k-points, cell with vacuum) on 4 vCPUs (Intel Xeon), summing to 4.3 min.", "r²SCAN single point, 6 runs: from 10 s (10 atoms, 884 k-points) to 90 s (20 atoms, 104 k-points, cell with vacuum) on 16 vCPUs, summing to 5.3 min.", "Together these used 3.6 vCPU-hours.", "These runs were for 5 cuts of its faces together."]}}